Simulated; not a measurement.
{"material": "I4₁/amd Mo₂N(001) on I4/m Ta₄N₅(001)", "family": "joints between two conductors", "design": {"substrate": "Ta4N5", "film": "Mo2N", "fit": 1}, "method": "One abrupt interface between two stoichiometric slabs in vacuum, at 0 K, with the film strained to the substrate. Indices are on the axes of each space group's standard setting. Each crystal was relaxed beforehand in r²SCAN+rVV10 in VASP. The learned potential PET-MAD ranked its faces and endings, and with D3 chose the arrangement, and but for magnetic metals and some other magnets set the film's thinning and inner displacements and each slab's far face, which DFT holds as they are. r²SCAN+rVV10 in our DFT code (PAW, 480 eV, dipole correction) relaxed up to 6 Å on each side of the interface, and the same atoms of each slab alone, for up to three pairs of endings. The values are those of the pair with the highest work of separation less the cost of its two cuts, which is the potential's less what the bare slabs gain in DFT.", "check_against_measurements": {"summary": "The works were compared with published values for 30 pairs. The 6 pairs of solid elements, whose values rest on estimated surface energies, were 0.27 J/m² off (root mean square), but the 24 of a metal on a carbide, nitride or boride, mostly measured as liquid drops and then raised by 28% (the median by which the solid metals' calculated surface energies exceed their liquids' measured surface tensions), were 1.3 J/m² too high on average, and their differences hardly beat predicting none (1.15 against 1.26 J/m²). The work functions of 41 faces, nearly all of elements, were 0.31 eV off, and 0.11 eV too low on average. Works between other compounds, and the distance, are unchecked. About a fifth of the library was added after this comparison: most of its magnets, ordered alloys and semimetals, every crystal of over 24 atoms, and those with Pr, Nd or a noble gas.", "properties": {"work of separation": {"bar": "missed, with an error in a change of 1.18 J/m², against a bar of 0.45 and 1.44 for predicting no change", "least_change_taken_as_resolved": "1.45 J/m²"}, "contact potential": {"bar": "missed, with an error in a change of 0.41 eV, against a bar of 0.30 and 0.82 for predicting no change", "least_change_taken_as_resolved": "0.45 eV"}}}, "warnings": ["Nothing tests how far the two crystals would react in time, or whether this interface could be grown. Other faces, endings or oxygen contents can give very different values."], "substrate": {"formula": "Ta4N5", "space_group": "I4/m", "lattice_lengths_A": [6.849, 6.849, 4.263], "face": "(001)", "cells_in_the_ending": 1, "outer_planes_before_relaxing": "Ta₄N₅, Ta₄N₅ at 2.1 Å", "on_the_relaxed_bare_face": "each element's outermost atom lies at a depth of 0.0 Å for N and 0.4 Å for Ta", "bare_work_function_eV": 2.86}, "film": {"formula": "Mo2N", "space_group": "I4_1/amd", "lattice_lengths_A": [4.255, 4.255, 7.913], "face": "(001)", "cells_in_the_ending": 1, "outer_planes_before_relaxing": "Mo₂N, Mo₂N at 2.1 Å", "on_the_relaxed_bare_face": "each element's outermost atom lies at a depth of 0.0 Å for N and 0.3 Å for Mo", "note": "The lattice lengths are the unstrained crystal's, and the bare levels the strained film's.", "bare_work_function_eV": 3.7}, "fit": "5 cells of Mo₂N(001) on 2 of Ta₄N₅(001), with [2-10] along [110], in 93.8 Å² and 198 atoms; the film is strained by +1.8% and +1.8% in the plane and −1.6% along its normal", "values": {"work_of_separation_J_per_m2": 4.31, "shortest_distance_across_A": 2.09, "contact_potential_eV": 0.85}, "standard_errors": {}, "definitions": {"work_of_separation_J_per_m2": "The energy to part the interface into two relaxed slabs, with the film still strained.", "shortest_distance_across_A": "The shortest distance between an atom of the substrate and one of the film.", "contact_potential_eV": "The film's work function less the substrate's, on the bare faces that join."}, "search": ["the learned potential PET-MAD, with D3's dispersion, relaxed 32 placings, and has a work of separation of 4.21 J/m² for this one", "Ta₄N₅ ends, before relaxing and in one cell of its face, in Ta₄N₅, Ta₄N₅ at 2.1 Å", "Mo₂N ends, before relaxing and in one cell of its face, in Mo₂N, Mo₂N at 2.1 Å"], "other_endings": [], "bonding": "shortest distance across 2.09 Å (Mo–N, the film's atom first); contacts within 1.17 times their covalent radii and 0.7 Å of both atoms' shortest: Mo–N 10.7 per nm² at 2.09–2.21 Å, N–Ta 4.3 per nm² at 2.11–2.14 Å, Mo–Ta 3.2 per nm² at 2.80–2.85 Å", "structure": {"cell_A": [[6.849, 6.849, 0.0], [-6.849, 6.849, 0.0], [0.0, 0.0, 35.84]], "symbols": "Ta Ta Ta Ta N N N N N Ta Ta Ta Ta N N N N N Ta Ta Ta Ta N N N N N Ta Ta Ta Ta N N N N N Ta Ta Ta Ta N N N N N Ta Ta Ta Ta N N N N N Ta Ta Ta Ta N N N N N Ta Ta Ta Ta N N N N N Ta Ta Ta Ta N N N N N Ta Ta Ta Ta N N N N N Ta Ta Ta Ta N N N N N Ta Ta Ta Ta N N N N N Mo N Mo Mo N Mo Mo N Mo Mo N Mo Mo N Mo Mo N Mo Mo N Mo Mo N Mo Mo N Mo Mo N Mo Mo N Mo Mo N Mo Mo N Mo Mo N Mo Mo N Mo Mo N Mo Mo N Mo Mo N Mo Mo N Mo Mo N Mo Mo N Mo Mo N Mo Mo N Mo Mo N Mo Mo N Mo Mo N Mo Mo N Mo Mo N Mo Mo N Mo Mo N Mo", "substrate_atoms": 108, "positions_from_the_learned_potential_A": [[1.39, 4.2, 6.85], [-1.39, 9.48, 6.84], [-4.21, 8.24, 6.84], [4.21, 5.46, 6.84], [-3.43, 10.27, 6.51], [-0.67, 11.54, 6.61], [0.68, 2.15, 6.61], [2.16, 6.17, 6.61], [-2.16, 7.52, 6.61], [-1.94, 7.53, 8.81], [1.93, 6.16, 8.81], [-0.68, 11.76, 8.81], [0.68, 1.93, 8.81], [-0.0, 13.69, 8.87], [-4.06, 8.22, 8.82], [4.06, 5.47, 8.82], [-1.38, 9.64, 8.82], [1.37, 4.06, 8.82], [1.48, 4.15, 10.95], [-1.49, 9.54, 10.95], [-4.16, 8.33, 10.95], [4.15, 5.36, 10.95], [-3.42, 10.27, 10.97], [-0.64, 11.57, 10.96], [0.64, 2.13, 10.96], [2.12, 6.22, 10.96], [-2.13, 7.48, 10.96], [-1.93, 7.57, 13.1], [1.94, 6.13, 13.1], [-0.72, 11.76, 13.1], [0.71, 1.92, 13.1], [-0.0, 13.69, 13.09], [-4.05, 8.17, 13.06], [4.05, 5.53, 13.06], [-1.33, 9.65, 13.06], [1.32, 4.05, 13.06], [1.48, 4.13, 15.16], [-1.47, 9.56, 15.18], [-4.13, 8.32, 15.17], [4.12, 5.37, 15.17], [-3.42, 10.27, 15.12], [-0.65, 11.61, 15.22], [0.64, 2.11, 15.22], [2.07, 6.22, 15.22], [-2.08, 7.49, 15.23], [-1.99, 7.63, 17.33], [2.0, 6.09, 17.3], [-0.75, 11.76, 17.33], [0.78, 2.02, 17.31], [0.02, 0.03, 17.24], [-4.05, 8.18, 17.35], [4.06, 5.52, 17.34], [-1.34, 9.66, 17.29], [1.36, 4.06, 17.28], [1.39, 11.05, 6.85], [-1.39, 2.64, 6.84], [2.64, 8.24, 6.84], [-2.64, 5.46, 6.84], [3.42, 10.27, 6.51], [-0.67, 4.69, 6.61], [0.68, 9.0, 6.61], [-4.69, 6.17, 6.61], [4.69, 7.52, 6.61], [4.91, 7.53, 8.81], [-4.92, 6.16, 8.81], [-0.68, 4.91, 8.81], [0.68, 8.78, 8.81], [-0.0, 6.84, 8.87], [2.79, 8.22, 8.82], [-2.79, 5.47, 8.82], [-1.38, 2.79, 8.82], [1.37, 10.91, 8.82], [1.48, 11.0, 10.95], [-1.49, 2.69, 10.95], [2.69, 8.33, 10.95], [-2.7, 5.36, 10.95], [3.42, 10.27, 10.97], [-0.64, 4.72, 10.96], [0.64, 8.98, 10.96], [-4.72, 6.22, 10.96], [4.72, 7.48, 10.96], [4.92, 7.56, 13.1], [-4.92, 6.14, 13.1], [-0.71, 4.91, 13.09], [0.7, 8.78, 13.09], [0.0, 6.84, 13.09], [2.79, 8.17, 13.07], [-2.79, 5.54, 13.07], [-1.32, 2.79, 13.07], [1.31, 10.91, 13.08], [1.5, 11.0, 15.19], [-1.51, 2.71, 15.18], [2.7, 8.35, 15.18], [-2.71, 5.35, 15.17], [3.42, 10.28, 15.16], [-0.65, 4.71, 15.25], [0.65, 8.99, 15.25], [-4.71, 6.21, 15.25], [4.71, 7.49, 15.25], [4.83, 7.57, 17.43], [-4.83, 6.11, 17.43], [-0.74, 4.81, 17.44], [0.72, 8.86, 17.43], [-0.0, 6.83, 17.32], [2.75, 8.17, 17.28], [-2.75, 5.55, 17.28], [-1.31, 2.74, 17.32], [1.3, 10.94, 17.32], [-3.24, 3.51, 29.07], [-2.76, 5.62, 29.33], [4.8, 7.64, 29.0], [1.43, 11.08, 27.34], [-3.42, 3.52, 27.1], [2.72, 8.33, 27.2], [-4.74, 6.25, 25.36], [1.39, 11.03, 25.24], [-3.38, 3.55, 25.06], [-2.7, 5.59, 23.49], [-4.73, 6.36, 23.29], [-1.32, 2.9, 23.18], [-3.37, 3.58, 21.36], [-2.68, 5.65, 21.44], [4.79, 7.55, 21.21], [1.41, 10.97, 19.42], [3.39, 10.21, 19.32], [2.75, 8.24, 19.38], [0.87, 2.14, 29.07], [1.35, 4.25, 29.33], [-4.78, 6.27, 29.0], [-1.31, 2.86, 27.34], [0.69, 2.15, 27.1], [-0.02, 0.11, 27.2], [-0.63, 4.88, 25.36], [-1.35, 2.81, 25.24], [0.73, 2.18, 25.06], [1.42, 4.24, 23.5], [-0.62, 5.0, 23.3], [-4.06, 8.37, 23.17], [0.75, 2.23, 21.42], [1.44, 4.31, 21.46], [-4.77, 6.22, 21.21], [-1.39, 2.8, 19.42], [0.65, 1.95, 19.42], [-0.05, 13.59, 19.42], [2.24, 6.25, 29.07], [2.72, 8.36, 29.33], [3.44, 3.53, 29.0], [0.06, 6.97, 27.34], [2.06, 6.26, 27.1], [1.35, 4.22, 27.2], [0.74, 8.99, 25.36], [0.02, 6.92, 25.24], [2.1, 6.29, 25.06], [2.78, 8.33, 23.5], [0.75, 9.1, 23.3], [4.16, 5.63, 23.17], [2.11, 6.35, 21.42], [2.79, 8.41, 21.47], [3.42, 3.43, 21.19], [0.02, 6.9, 19.49], [2.04, 6.09, 19.42], [1.24, 4.03, 19.41], [-0.5, 11.73, 29.07], [-0.02, 0.14, 29.33], [0.7, 9.01, 29.0], [4.17, 5.6, 27.34], [-0.68, 11.73, 27.1], [-1.39, 9.7, 27.2], [4.85, 7.62, 25.36], [4.13, 5.55, 25.24], [-0.64, 11.76, 25.06], [0.04, 0.11, 23.5], [4.86, 7.74, 23.29], [1.41, 11.11, 23.18], [-0.61, 11.81, 21.43], [0.06, 0.21, 21.46], [0.69, 8.95, 21.22], [4.13, 5.6, 19.5], [-0.76, 11.54, 19.42], [-1.3, 9.46, 19.41], [-1.87, 7.62, 29.07], [-1.39, 9.73, 29.33], [-0.67, 4.9, 29.0], [-4.05, 8.34, 27.34], [-2.05, 7.63, 27.1], [-2.75, 5.59, 27.2], [3.48, 3.51, 25.36], [-4.09, 8.29, 25.24], [-2.01, 7.66, 25.06], [-1.33, 9.7, 23.5], [3.49, 3.62, 23.3], [0.05, 7.0, 23.18], [-2.0, 7.7, 21.43], [-1.32, 9.79, 21.46], [-0.66, 4.81, 21.22], [-4.09, 8.26, 19.49], [-2.09, 7.43, 19.42], [-2.8, 5.34, 19.39]], "relaxed_positions_A": [[1.39, 4.2, 6.85], [-1.39, 9.48, 6.84], [-4.21, 8.24, 6.84], [4.21, 5.46, 6.84], [-3.43, 10.27, 6.51], [-0.67, 11.54, 6.61], [0.68, 2.15, 6.61], [2.16, 6.17, 6.61], [-2.16, 7.52, 6.61], [-1.94, 7.53, 8.81], [1.93, 6.16, 8.81], [-0.68, 11.76, 8.81], [0.68, 1.93, 8.81], [-0.0, 13.69, 8.87], [-4.06, 8.22, 8.82], [4.06, 5.47, 8.82], [-1.38, 9.64, 8.82], [1.37, 4.06, 8.82], [1.48, 4.15, 10.95], [-1.49, 9.54, 10.95], [-4.16, 8.33, 10.95], [4.15, 5.36, 10.95], [-3.42, 10.27, 10.97], [-0.64, 11.57, 10.96], [0.64, 2.13, 10.96], [2.12, 6.22, 10.96], [-2.13, 7.48, 10.96], [-1.94, 7.57, 13.13], [1.94, 6.13, 13.14], [-0.73, 11.76, 13.13], [0.72, 1.93, 13.13], [-0.0, 13.69, 13.1], [-4.05, 8.16, 13.05], [4.05, 5.53, 13.05], [-1.31, 9.64, 13.05], [1.31, 4.05, 13.05], [1.48, 4.15, 15.19], [-1.48, 9.55, 15.19], [-4.14, 8.33, 15.17], [4.14, 5.37, 15.17], [-3.43, 10.27, 15.18], [-0.64, 11.57, 15.23], [0.63, 2.12, 15.22], [2.1, 6.23, 15.23], [-2.11, 7.47, 15.23], [-1.95, 7.61, 17.31], [1.95, 6.09, 17.3], [-0.71, 11.81, 17.33], [0.71, 1.9, 17.31], [0.0, 0.01, 17.07], [-4.06, 8.16, 17.36], [4.06, 5.53, 17.36], [-1.33, 9.66, 17.31], [1.33, 4.03, 17.31], [1.39, 11.05, 6.85], [-1.39, 2.64, 6.84], [2.64, 8.24, 6.84], [-2.64, 5.46, 6.84], [3.42, 10.27, 6.51], [-0.67, 4.69, 6.61], [0.68, 9.0, 6.61], [-4.69, 6.17, 6.61], [4.69, 7.52, 6.61], [4.91, 7.53, 8.81], [-4.92, 6.16, 8.81], [-0.68, 4.91, 8.81], [0.68, 8.78, 8.81], [-0.0, 6.84, 8.87], [2.79, 8.22, 8.82], [-2.79, 5.47, 8.82], [-1.38, 2.79, 8.82], [1.37, 10.91, 8.82], [1.48, 11.0, 10.95], [-1.49, 2.69, 10.95], [2.69, 8.33, 10.95], [-2.7, 5.36, 10.95], [3.42, 10.27, 10.97], [-0.64, 4.72, 10.96], [0.64, 8.98, 10.96], [-4.72, 6.22, 10.96], [4.72, 7.48, 10.96], [4.9, 7.57, 13.14], [-4.91, 6.12, 13.13], [-0.73, 4.91, 13.13], [0.72, 8.79, 13.13], [-0.0, 6.85, 13.09], [2.8, 8.17, 13.05], [-2.8, 5.53, 13.05], [-1.32, 2.79, 13.05], [1.32, 10.9, 13.05], [1.48, 10.98, 15.17], [-1.49, 2.71, 15.17], [2.7, 8.34, 15.17], [-2.71, 5.36, 15.16], [3.42, 10.27, 15.2], [-0.63, 4.72, 15.26], [0.63, 8.97, 15.26], [-4.71, 6.21, 15.25], [4.71, 7.48, 15.26], [4.85, 7.57, 17.39], [-4.85, 6.12, 17.39], [-0.72, 4.84, 17.4], [0.72, 8.84, 17.39], [-0.0, 6.84, 17.25], [2.75, 8.14, 17.3], [-2.75, 5.55, 17.3], [-1.29, 2.76, 17.33], [1.29, 10.94, 17.33], [-3.26, 3.44, 29.09], [-2.78, 5.55, 29.35], [4.79, 7.58, 29.02], [1.41, 11.01, 27.36], [-3.44, 3.45, 27.12], [2.71, 8.27, 27.22], [-4.76, 6.19, 25.38], [1.38, 10.97, 25.26], [-3.4, 3.48, 25.08], [-2.72, 5.56, 23.49], [-4.78, 6.2, 23.29], [-1.34, 2.77, 23.18], [-3.41, 3.45, 21.36], [-2.72, 5.51, 21.44], [4.77, 7.51, 21.19], [1.35, 10.92, 19.46], [3.42, 10.26, 19.25], [2.83, 8.36, 19.38], [0.85, 2.07, 29.09], [1.33, 4.19, 29.35], [-4.8, 6.21, 29.02], [-1.33, 2.79, 27.36], [0.67, 2.08, 27.12], [-0.03, 0.05, 27.22], [-0.65, 4.82, 25.38], [-1.36, 2.75, 25.26], [0.71, 2.11, 25.08], [1.39, 4.17, 23.52], [-0.68, 4.83, 23.3], [-4.1, 8.25, 23.17], [0.73, 2.12, 21.49], [1.38, 4.15, 21.49], [-4.77, 6.19, 21.2], [-1.35, 2.77, 19.46], [0.7, 2.07, 19.44], [-0.01, 13.69, 19.29], [2.22, 6.18, 29.09], [2.7, 8.29, 29.35], [3.42, 3.47, 29.02], [0.04, 6.9, 27.36], [2.04, 6.19, 27.12], [1.34, 4.16, 27.22], [0.72, 8.93, 25.38], [0.01, 6.86, 25.26], [2.08, 6.22, 25.08], [2.76, 8.24, 23.5], [0.7, 8.94, 23.3], [4.12, 5.51, 23.17], [2.09, 6.16, 21.47], [2.74, 8.25, 21.45], [3.43, 3.43, 21.21], [0.01, 6.84, 19.44], [2.09, 6.18, 19.43], [1.26, 4.18, 19.41], [-0.52, 11.66, 29.09], [-0.04, 0.08, 29.35], [0.68, 8.95, 29.02], [4.15, 5.53, 27.36], [-0.7, 11.67, 27.12], [-1.4, 9.64, 27.22], [4.83, 7.56, 25.38], [4.11, 5.49, 25.26], [-0.66, 11.7, 25.08], [0.02, 0.07, 23.46], [4.8, 7.58, 23.29], [1.35, 11.0, 23.17], [-0.66, 11.69, 21.5], [0.01, 0.04, 21.39], [0.69, 8.93, 21.21], [4.12, 5.54, 19.51], [-0.72, 11.58, 19.46], [-1.28, 9.48, 19.4], [-1.89, 7.55, 29.09], [-1.41, 9.66, 29.35], [-0.69, 4.84, 29.02], [-4.07, 8.27, 27.36], [-2.07, 7.56, 27.12], [-2.77, 5.53, 27.22], [3.46, 3.45, 25.38], [-4.1, 8.23, 25.26], [-2.03, 7.59, 25.08], [-1.34, 9.67, 23.52], [3.43, 3.46, 23.31], [0.01, 6.88, 23.19], [-2.03, 7.65, 21.43], [-1.37, 9.65, 21.49], [-0.7, 4.77, 21.21], [-4.12, 8.15, 19.51], [-2.1, 7.47, 19.41], [-2.86, 5.32, 19.38]], "largest_force_eV_per_A": 0.075}, "run_times": ["structure search with the learned potential PET-MAD and D3 (198 atoms): 270 s on 16 vCPUs (AMD EPYC).", "r²SCAN+rVV10 relaxation of a slab in our DFT code, 3 runs (90 to 198 atoms): 135 to 836 s each on 16 vCPUs (AMD EPYC).", "r²SCAN+rVV10 single point of a slab in our DFT code (198 atoms): 388 s on 60 vCPUs (AMD EPYC).", "r²SCAN+rVV10 single point of a slab in our DFT code, 2 runs (90 to 108 atoms): 83 to 84 s each on 16 vCPUs (AMD EPYC)."]}